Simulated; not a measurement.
{"property": "core-level binding energies and their shifts (XPS)", "surface": "amorphous InGaZnO₄ with 6.9 OH per nm²", "species": "What this step leaves on the surface.", "step": "Co-reactant's ligand exchange, on amorphous InGaZnO₄ with 6.9 OH per nm²: first Sn(OMe)₄ monomer binds at O–H and loses OMe as MeOH; and in this step H₂O replaces the grafted group's OMe with OH, releasing MeOH", "equation": "O–Sn(OMe)₃* + H₂O → O–Sn(OH)(OMe)₂* + MeOH", "notation": "A star marks what is bound to the surface. The atoms before a grafted atom count the surface's hydrogens that its ligands have taken, and it may be bonded to more. OMe is methoxo.", "molecules": ["Sn(OMe)₄, tetramethoxotin", "H₂O, water", "MeOH, methanol"], "structure_from": "r²SCAN+rVV10 in our DFT code relaxed it, after a search with a learned potential. In that functional the step's energy is -0.01 eV, where a negative one is downhill. That doesn't show that the step occurs, and the product may have lower forms.", "series": ["Core levels after a step on several surfaces: first Sn(OMe)₄ monomer binds at X–H and loses OMe as MeOH; and in this step H₂O replaces the grafted group's OMe with OH, releasing MeOH, changing the surface", "Core levels after a step on amorphous InGaZnO₄ with 6.9 OH per nm²: first SnL₄ binds at O–H and loses L as HL; and in this step H₂O replaces the grafted group's L with OH, releasing HL, changing the ligand L"], "slab": "The slab was cut from a glass that the learned potential PET-MAD-S 1.6 quenched from the melt, and that r²SCAN+rVV10 relaxed to zero stress. Its lower part is held, and carries three split water molecules. That potential placed the water, and annealed the slab, and r²SCAN+rVV10 then chose among several forms. Here its cell has 58 O, 12 Zn, 12 In, 12 Ga, 20 H, Sn and 2 C in all, on 1.16 nm², which makes 0.86 of the added species per nm². This is one patch of 1.2 nm² of one glass, whose sites differ from each other and from other patches'. The clean face is metastable, as a rearranged form of a slab of 105 atoms lies about 0.4 eV lower in r²SCAN+rVV10.", "definition": "A binding energy is the energy that takes one electron out of that atom's core shell, with the other electrons relaxed and the nuclei held, as in the main line of an X-ray photoelectron spectrum (XPS). It counts from the clean face's vacuum level, with the substrate's own lines held where they are on the clean face, as spectra are aligned in practice. A measured spectrum counts from the sample's Fermi level, and so lies several eV lower, so it's the distances between the lines here, the substrate's included, that compare with one. A shift is this line less the other, so that a positive one is a higher binding energy. Its initial-state part is the change in the depth of the shell's Kohn–Sham level without a hole, and its final-state part is the rest, which is negative where the hole is better screened. Satellites, multiplets and vibrations are left out.", "method": "Plane-wave PAW DFT in VASP 6.6.1, in r²SCAN, HSE06 and PBEsol, all on that one structure, with a cutoff of 450 eV, real-space projectors, Gaussian smearing of 0.05 eV, the Γ point, and the Coulomb kernel cut off across the vacuum. The PAW files are O, Zn, In_d, Ga_d, H, Sn_d and C. Each energy is the difference of two self-consistent total energies, with and without the hole (ΔSCF). The hole is spherical and has no spin, and the rest of the core is frozen. The runs have no spin. The electron leaves the slab. Our own classical correction turns the thin slab, with a hole in every cell, into a thick solid with one hole. It treats the hole as a charge in a layered dielectric (after Komsa and Pasquarello, Phys. Rev. Lett. 110, 095505, 2013), whose permittivity is the slab's own answer to a field in r²SCAN. With a hole the bands' fillings are held, with few or no empty bands, so VASP's warnings of too few bands and of their order are expected. The energy is minimised until a step gains under 3 meV, or for at most 16 steps (twice, if those still gain over 30), in PBEsol from the ground state's orbitals, and then in each other functional from the last one's. That aims at the state which grows out of the ground state, though where the hole pulls an empty level down, electrons can drift into it. Charges are Bader's, from critic2, and count the hole's own. They're only a rough guide to a shift, since a hole makes its atom's basin swell, and the border between two atoms of one element moves easily. So a species' gain of Bader electrons overstates what the hole draws from the slab, most of all where its atom is bonded to the surface. A bond here is a distance within about 0.4 Å of the sum of two covalent radii.", "scale": "The calculation gives only differences, so each functional is made to match one measured line of each element, which no shift depends on: Sn 3d5/2 at 484.9 eV from the Fermi level in white tin (as given by the X-Ray Data Booklet), with HSE06 made to match r²SCAN on SnMe4 gas instead; O 1s at 539.9 eV in H2O gas (as given by Ozaki et al., 2016); C 1s at 290.84 eV in CH4 gas (as given by Wang and Chong, 2025); In 3d5/2 at 443.9 eV from the Fermi level in indium (as given by the X-Ray Data Booklet), with HSE06 made to match r²SCAN on InMe3 gas instead; Zn 2p3/2 at 1021.8 eV from the Fermi level in zinc (as given by the X-Ray Data Booklet), with HSE06 made to match r²SCAN on ZnMe2 gas instead; Ga 2p3/2 at 1116.4 eV from the Fermi level in gallium (as given by the X-Ray Data Booklet), with HSE06 made to match r²SCAN on GaMe3 gas instead. ", "known_errors": "Our lab check was on OH, water and small molecules on oxides, half of them on TiO₂. r²SCAN missed 14 measured shifts between two lines of one element in one sample by 0.30 eV on average, or 11% of their mean size (HSE06 by 0.31 eV and PBEsol by 0.29 eV), and by 1.1 at most, and had the right sign in 14 of the 14 of 0.2 eV or more. It missed 4 distances between lines of unlike elements by 0.34 eV on average, or 0.16% (HSE06 by 0.26 eV and PBEsol by 0.53 eV), and by 0.5 at most. That met our own marks. It had no case like this one, with such a species on this sort of substrate, so these values' errors may be larger. The scale of Sn, In, Zn and Ga is set in a metallic crystal, and carries over to other materials less well. On such scales r²SCAN's binding energies of gases were off from measurements by -0.1 to +0.1 eV for Sn, -1.2 to -0.3 eV for Ti, -1.1 to -0.3 eV for Cr, +0.3 to +0.4 eV for Fe and +0.2 to +0.9 eV for Co (at most 0.3%), and no other element was tested. A distance between such a line and another element's has that error too, and shifts between like compounds should be surer. On the molecules by which we chose the PAW files, r²SCAN's shifts differed on average from those of all-electron PySCF, whose whole core relaxes, by 0.03 eV for Sn (1%; 5 molecules; 0.17 eV in the final-state part alone), 0.03 eV for O (2%; 8 molecules; 0.05 eV in the final-state part alone), 0.05 eV for C (1%; 10 molecules; 0.03 eV in the final-state part alone), 0.04 eV for In (2%; 3 molecules; 0.08 eV in the final-state part alone), 0.14 eV for Zn (6%; 3 molecules; 0.29 eV in the final-state part alone) and 0.04 eV for Ga (2%; 4 molecules; 0.29 eV in the final-state part alone). In tests on a few insulators and semiconductors, a line moved by 0.03 eV on average and 0.16 at most with the holes twice as far apart, at the same coverage (21 holes, in PBEsol); by 0.03 eV on average and 0.10 at most with a thicker slab (9 holes, in PBEsol); by 0.01 eV on average and 0.08 at most with a finer k-mesh (15 holes, in PBEsol); by 0.03 eV on average and 0.13 at most with a cutoff of 600 eV and exact projectors (9 holes, in r²SCAN). Between our thin slabs of one compound, the distance of the substrate's own lines from each other varies by up to about 0.4 eV (0.7 in SrTiO₃). No shift of a surface species from a free molecule was checked against measurements, and such a one also has the error of the face's vacuum level. The lines are for this coverage, and include the field of the species in the other cells. In three PBEsol tests outside metals, a quarter of the coverage moved a line by 0.14 to 0.37 eV, or 14 to 27% of the species' change to the vacuum level. A line also depends on its structure: bonds 0.02 Å shorter moved one molecule's Hf 4f by 0.22 eV.", "not_calculated": "The lines of 5 further sorts of atom in or beside the species.", "substrate": {"about": "Its own lines are of a hole on one atom near the clean slab's middle, which is only 5 Å under its outermost atoms, moved by their initial-state shifts to the mean of that element's atoms there.", "binding_energy_eV": {"In 3d5/2": {"r²SCAN": 448.97, "HSE06": 449.05, "PBEsol": 448.82}, "Ga 2p3/2": {"r²SCAN": 1121.72, "HSE06": 1121.84, "PBEsol": 1121.49}, "Zn 2p3/2": {"r²SCAN": 1025.85, "HSE06": 1025.97, "PBEsol": 1025.75}, "O 1s": {"r²SCAN": 534.55, "HSE06": 534.54, "PBEsol": 534.64}}, "standard_deviation_of_those_atoms'_levels_in_r²SCAN_eV": {"In": 0.35, "Ga": 0.36, "Zn": 0.21, "O": 0.43}, "electronic_permittivity_in_the_slab's_middle_in_r²SCAN": 4.0, "change_of_the_vacuum_level_from_the_clean_face's_in_r²SCAN_eV": 0.16}, "lines": [{"line": "Sn 3d5/2", "atom": "Sn1", "which_is": "Sn in C2H7O3Sn, bonded to 3 O, and to 2 O of the surface", "atoms_like_it_with_itself": 1, "bond_lengths_ang": {"O": [1.95, 2.07, 2.09], "surface O": [1.99, 2.05]}, "height_over_the_clean_face's_outermost_heavy_atom_ang": 0.7, "binding_energy_eV": {"r²SCAN": 491.77, "HSE06": 491.99, "PBEsol": 491.52}, "shifts": [{"from": "free Sn(OMe)4's Sn bonded to 4 O", "eV": {"r²SCAN": -1.07, "HSE06": -1.02, "PBEsol": -1.13}, "initial-state_part_in_r²SCAN_eV": -0.01, "final-state_part_in_r²SCAN_eV": -1.06}], "in_r²SCAN": {"bader_charge_without_and_with_the_hole_e": [2.44, 2.73], "species'_gain_of_bader_electrons_with_the_hole": 0.38, "correction_for_the_hole's_images_already_included_eV": 2.96}}, {"line": "O 1s", "atom": "O2", "which_is": "O in C2H7O3Sn, bonded to C and Sn, and to In of the surface", "atoms_like_it_with_itself": 1, "bond_lengths_ang": {"C": [1.43], "Sn": [2.07], "surface In": [2.24]}, "height_over_the_clean_face's_outermost_heavy_atom_ang": 0.3, "binding_energy_eV": {"r²SCAN": 536.57, "HSE06": 536.61, "PBEsol": 536.58}, "shifts": [{"from": "the substrate's own line", "eV": {"r²SCAN": 2.02, "HSE06": 2.08, "PBEsol": 1.94}, "initial-state_part_in_r²SCAN_eV": 1.1, "final-state_part_in_r²SCAN_eV": 0.92}, {"from": "free Sn(OMe)4's O bonded to C and Sn", "eV": {"r²SCAN": -0.81, "HSE06": -0.79, "PBEsol": -0.9}, "initial-state_part_in_r²SCAN_eV": 0.38, "final-state_part_in_r²SCAN_eV": -1.19}], "in_r²SCAN": {"bader_charge_without_and_with_the_hole_e": [-1.21, -0.72], "species'_gain_of_bader_electrons_with_the_hole": 0.25, "correction_for_the_hole's_images_already_included_eV": 2.9}}, {"line": "C 1s", "atom": "C3", "which_is": "C in C2H7O3Sn, bonded to 3 H and O", "atoms_like_it_with_itself": 2, "bond_lengths_ang": {"H": [1.09, 1.09, 1.1], "O": [1.43]}, "height_over_the_clean_face's_outermost_heavy_atom_ang": 0.1, "binding_energy_eV": {"r²SCAN": 290.97, "HSE06": 291.05, "PBEsol": 290.82}, "shifts": [{"from": "free Sn(OMe)4's C bonded to 3 H and O", "eV": {"r²SCAN": -1.11, "HSE06": -1.06, "PBEsol": -1.21}, "initial-state_part_in_r²SCAN_eV": 0.11, "final-state_part_in_r²SCAN_eV": -1.22}], "in_r²SCAN": {"bader_charge_without_and_with_the_hole_e": [0.53, -0.58], "species'_gain_of_bader_electrons_with_the_hole": 0.16, "correction_for_the_hole's_images_already_included_eV": 2.89}}, {"line": "O 1s", "atom": "O4", "which_is": "O in C2H7O3Sn, bonded to C and Sn, and to Zn of the surface", "atoms_like_it_with_itself": 1, "bond_lengths_ang": {"C": [1.43], "Sn": [2.09], "surface Zn": [2.12]}, "hydrogen_bonds": ["accepted from O, 2.09 Å from the H"], "height_over_the_clean_face's_outermost_heavy_atom_ang": 0.4, "binding_energy_eV": {"r²SCAN": 536.56, "HSE06": 536.59, "PBEsol": 536.65}, "shifts": [{"from": "the substrate's own line", "eV": {"r²SCAN": 2.01, "HSE06": 2.05, "PBEsol": 2.01}, "initial-state_part_in_r²SCAN_eV": 1.03, "final-state_part_in_r²SCAN_eV": 0.98}, {"from": "free Sn(OMe)4's O bonded to C and Sn", "eV": {"r²SCAN": -0.82, "HSE06": -0.82, "PBEsol": -0.83}, "initial-state_part_in_r²SCAN_eV": 0.31, "final-state_part_in_r²SCAN_eV": -1.13}], "in_r²SCAN": {"bader_charge_without_and_with_the_hole_e": [-1.22, -0.74], "species'_gain_of_bader_electrons_with_the_hole": 0.25, "correction_for_the_hole's_images_already_included_eV": 2.97}}, {"line": "O 1s", "atom": "O5", "which_is": "O in C2H7O3Sn, bonded to H and Sn", "atoms_like_it_with_itself": 1, "bond_lengths_ang": {"H": [0.96], "Sn": [1.95]}, "height_over_the_clean_face's_outermost_heavy_atom_ang": 2.7, "binding_energy_eV": {"r²SCAN": 536.77, "HSE06": 536.84, "PBEsol": 536.72}, "shifts": [{"from": "the substrate's own line", "eV": {"r²SCAN": 2.23, "HSE06": 2.3, "PBEsol": 2.08}, "initial-state_part_in_r²SCAN_eV": 0.59, "final-state_part_in_r²SCAN_eV": 1.64}, {"from": "free H2O's O bonded to 2 H", "eV": {"r²SCAN": -3.13, "HSE06": -3.06, "PBEsol": -3.18}, "initial-state_part_in_r²SCAN_eV": -0.25, "final-state_part_in_r²SCAN_eV": -2.88}], "in_r²SCAN": {"bader_charge_without_and_with_the_hole_e": [-1.25, null], "species'_gain_of_bader_electrons_with_the_hole": 0.26, "correction_for_the_hole's_images_already_included_eV": 3.21}}, {"line": "O 1s", "atom": "O6", "which_is": "surface O bonded to H and In, and to Sn of the species", "atoms_like_it_with_itself": 1, "bond_lengths_ang": {"H": [1.0], "In": [2.24], "species Sn": [2.05]}, "hydrogen_bonds": ["donated to O, 1.66 Å from the H"], "height_over_the_clean_face's_outermost_heavy_atom_ang": 0.2, "binding_energy_eV": {"r²SCAN": 536.09, "HSE06": 536.12, "PBEsol": 536.06}, "shifts": [{"from": "the substrate's own line", "eV": {"r²SCAN": 1.55, "HSE06": 1.59, "PBEsol": 1.42}, "initial-state_part_in_r²SCAN_eV": 0.66, "final-state_part_in_r²SCAN_eV": 0.89}], "in_r²SCAN": {"bader_charge_without_and_with_the_hole_e": [-1.29, -0.8], "correction_for_the_hole's_images_already_included_eV": 2.85}}, {"line": "In 3d5/2", "atom": "In7", "which_is": "surface In bonded to 5 O, and to O of the species", "atoms_like_it_with_itself": 1, "bond_lengths_ang": {"O": [2.05, 2.16, 2.18, 2.24, 2.24], "species O": [2.24]}, "height_over_the_clean_face's_outermost_heavy_atom_ang": -1.2, "binding_energy_eV": {"r²SCAN": 449.5, "HSE06": 449.61, "PBEsol": 449.33}, "shifts": [{"from": "the substrate's own line", "eV": {"r²SCAN": 0.53, "HSE06": 0.55, "PBEsol": 0.51}, "initial-state_part_in_r²SCAN_eV": 0.25, "final-state_part_in_r²SCAN_eV": 0.28}], "in_r²SCAN": {"bader_charge_without_and_with_the_hole_e": [1.97, 2.42], "correction_for_the_hole's_images_already_included_eV": 2.72}}, {"line": "Zn 2p3/2", "atom": "Zn8", "which_is": "surface Zn bonded to 3 O, and to O of the species", "atoms_like_it_with_itself": 1, "bond_lengths_ang": {"O": [1.85, 1.96, 2.06], "species O": [2.12]}, "height_over_the_clean_face's_outermost_heavy_atom_ang": -0.8, "binding_energy_eV": {"r²SCAN": 1026.4, "HSE06": 1026.54, "PBEsol": 1026.28}, "shifts": [{"from": "the substrate's own line", "eV": {"r²SCAN": 0.55, "HSE06": 0.56, "PBEsol": 0.53}, "initial-state_part_in_r²SCAN_eV": 0.32, "final-state_part_in_r²SCAN_eV": 0.23}], "in_r²SCAN": {"bader_charge_without_and_with_the_hole_e": [1.3, 1.89], "correction_for_the_hole's_images_already_included_eV": 2.77}}, {"line": "Ga 2p3/2", "atom": "Ga9", "which_is": "surface Ga bonded to 4 O", "atoms_like_it_with_itself": 1, "bond_lengths_ang": {"O": [1.86, 1.87, 1.87, 1.88]}, "height_over_the_clean_face's_outermost_heavy_atom_ang": -4.7, "binding_energy_eV": {"r²SCAN": 1121.66, "HSE06": 1121.81, "PBEsol": 1121.46}, "shifts": [{"from": "the substrate's own line", "eV": {"r²SCAN": -0.05, "HSE06": -0.03, "PBEsol": -0.03}, "initial-state_part_in_r²SCAN_eV": -0.15, "final-state_part_in_r²SCAN_eV": 0.1}], "in_r²SCAN": {"bader_charge_without_and_with_the_hole_e": [1.92, 2.29], "correction_for_the_hole's_images_already_included_eV": 2.5}}], "agreement_of_the_functionals": {"shifts_whose_sign_they_agree_on": 11, "shifts_whose_sign_they_disagree_on": 0, "other_shifts_within_0.1_eV_of_zero_in_one_or_more": 1, "their_mean_span": "0.10 eV, or 7% of the shifts' mean size"}, "clean_face's_top_atoms'_binding_energies_in_r²SCAN_eV": ["O bonded to H, Ga and In, 2.7 Å deep: 535.99", "O bonded to H, Ga and In, 0.3 Å deep: 537.20", "Ga bonded to 4 O, 2.0 Å deep: 1121.90", "Ga bonded to 4 O, 2.5 Å deep: 1122.23", "Zn bonded to 4 O, 1.8 Å deep: 1026.25", "In bonded to 5 O, 1.4 Å deep: 449.67", "O bonded to H and Ga, 0.0 Å deep: 536.09", "O bonded to H and Ga, 0.4 Å deep: 536.46", "O bonded to H and 2 Zn, 1.8 Å deep: 536.45", "O bonded to H, In and Zn, 0.5 Å deep: 535.83", "Ga bonded to 5 O, 1.8 Å deep: 1122.26"], "structure": {"about": "In Å, with z along the outward normal. The atoms with lines are numbered, and the rest of the species and the slab's nearest atoms follow.", "cell_ang": [[10.829, 0.0, 0.0], [0.318, 10.751, 0.0], [0.0, 0.0, 25.0]], "atoms": ["Sn1 0.00 0.00 0.00", "O2 1.83 0.83 -0.49", "C3 3.07 0.14 -0.64", "O4 0.73 -1.93 -0.32", "O5 -0.06 -0.04 1.95", "O6 -0.48 1.90 -0.59", "In7 1.23 2.44 -1.93", "Zn8 -0.88 -2.50 -1.57", "Ga9 2.52 0.85 -5.48", "H 3.06 -0.80 -0.08", "H 3.27 -0.09 -1.70", "H 3.88 0.77 -0.27", "C 1.04 -2.79 0.79", "H 1.84 -2.37 1.39", "H 1.35 -3.76 0.39", "H 0.16 -2.94 1.43", "H -0.23 0.83 2.32", "H -1.18 1.86 -1.30", "O -1.37 -4.28 -1.47", "O 1.13 2.00 -5.96", "O 3.28 0.54 -7.16", "O 2.19 -0.91 -4.97", "O 3.96 1.31 -4.36", "O -1.59 -0.80 -0.88", "O 0.94 0.94 -3.29", "O -0.89 -1.60 -3.42", "H 2.19 -2.38 -1.74", "O 0.83 4.40 -1.11", "O 3.33 3.02 -1.96", "O 0.56 3.69 -3.66", "O -1.81 1.71 -2.84", "H 0.33 4.42 -0.28", "H 3.45 3.85 -1.47", "H -5.19 -1.54 -0.56", "O 1.99 -2.46 -2.68", "H 0.99 -3.77 -3.20", "Zn -2.17 -0.15 -2.61", "O -5.49 -2.19 -1.20", "Zn 0.98 -0.93 -3.40", "Ga -0.23 5.09 -2.57", "Ga -3.13 -4.61 -2.01"]}, "run_times": ["the ground state of a slab in VASP, in PBEsol and then r²SCAN and then HSE06, with its answer to a field (117 atoms): 1,514 s on 16 vCPUs (Intel Xeon).", "a core hole of a slab in VASP, in PBEsol and then r²SCAN and then HSE06, 9 runs (117 atoms): 999 to 1,715 s each on 16 vCPUs (AMD EPYC, Intel Xeon)."]}